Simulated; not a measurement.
{"formula": "Ce3AmZr4O14", "space_group": "R-3m", "property": "a calculation that gave no result", "of": {"calculation": "the phonons' Boltzmann equation", "settings": {"functional": "r2SCAN+U", "temperature": 300, "grain": 100}}, "method": {"name": "the phonons' Boltzmann equation, for the crystal as relaxed in r²SCAN+U (U = 1 eV on Ce)", "program": "dft"}, "notes": ["The remaining notes are on the crystal's structure and ground state.", "One compound that might be among its lowest competing phases, Ce₅Am₁₁O₂₄ (structure by analogy, space group P1, with 40 atoms in its primitive cell), went uncalculated, so the energy above the hull may be too low.", "Nearly all the compounds of Am from which the hull is built are copies of like elements' compounds, so a missing competing phase is likelier than usual.", "A partly filled 5f shell has several states in r²SCAN, and a calculation can end in one that is up to 0.1 eV per atom above the lowest, with another gap and another ranking of the magnetic orders. In our tests against measurement, r²SCAN bound trivalent americium too weakly, by about 0.8 eV for each Am atom, and tetravalent by 0.4. So it can make americium divalent where it really isn't.", "The ground state's moments on americium are the spins alone, without the orbital moments that spin–orbit coupling brings. In trivalent americium, the usual kind, the orbital moment cancels the spin, so americium may really have no moment.", "r²SCAN puts the filled 5f levels of americium too high and the empty ones too low, so the real gap may be much wider than r²SCAN's, as it was by 1.5 to 2 eV in our tests of three dioxides.", "The ground state's two gaps alone don't show whether spin–orbit coupling has inverted the bands.", "r²SCAN+U can choose the wrong magnetic order, or give one to a crystal that really has none."], "caution": "The crystal's structure or ground state is in some doubt; see the notes after the results.", "structure": {"cell": {"a": 7.58, "c": 18.626}, "sites": [["Ce", "9d", 0.5, 0, 0.5], ["Am", "3a", 0, 0, 0], ["Zr", "3b", 0, 0, 0.5], ["Zr", "9e", 0.5, 0, 0], ["O", "6c", 0, 0, 0.1239], ["O", "18h", 0.1389, 0.8611, 0.4443], ["O", "18h", 0.1395, 0.8605, 0.6945]], "relaxed_in": "r²SCAN+U (U = 1 eV on Ce)", "starting_structure": "a guess, made by putting other elements into another crystal's structure, with its cell estimated from like compounds, by learned potentials and a fit to DFT's volumes"}, "ground_state": {"method": "r²SCAN+U", "program": "dft", "energy_above_hull_meV_per_atom": 0, "magnetic_order": "ferromagnetic", "kind_of_order_is_decided_in_this_method": false}, "notes_on_the_results": {"notes": ["The conductivity isn't settled, since the calculation of too many of the first displaced supercells failed.", "The remaining notes are on the crystal's structure and ground state.", "The magnetic order is undecided, since the lowest states are too close to rank with confidence."]}, "run_times": {"this_calculation": ["Drawing of randomly displaced supercells: 3 s on 4 vCPUs (AMD EPYC).", "r²SCAN+U single point, with its SCF unconverged, 3 runs (110 atoms, 24 k-points, spin-polarised): 70 to 73 min each on 32 vCPUs, summing to 3.6 h.", "r²SCAN+U single point, with its SCF unconverged, 2 runs (66 atoms, 32 k-points, spin-polarised): 18 to 46 min each on 16 vCPUs.", "r²SCAN+U single point, out of memory (110 atoms, 24 k-points, spin-polarised): 2 s on 32 vCPUs (Intel Xeon).", "r²SCAN+U single point, 3 runs (spin-polarised): from 76 min (66 atoms, 32 k-points) to 5.6 h (110 atoms, 24 k-points) on 32 vCPUs (Intel Xeon), summing to 8.7 h.", "Together these used 408 vCPU-hours."]}}